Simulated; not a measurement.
{"formula": "NbOIBrCl", "space_group": "C2", "property": "relaxed structure and formation energy", "method": {"name": "r²SCAN+rVV10", "program": "dft", "known_error": "On crystals of molecules or chains in our tests, it missed measured formation enthalpies by 0.07 eV per atom and volumes by 3% on average. Its competing phases and elements may have used any of our builds. Put on one zero, their energies agreed within 0.13 meV per atom in nine of ten, but about one magnetic run in fifty ended in another state."}, "notes": ["The values with spin–orbit coupling rest on a further run, with no atom moved. All the others leave it out.", "The hull is built from a list of measured and predicted phases of these elements, in the same method. Most of those were relaxed by a learned potential and then loosely by DFT, which in a few left the potential's cell as it was.", "In our tests the cohesive energies of 22 transition metals missed by 0.4 eV per atom on average, and a compound carries its elements' errors in proportion.", "Our list of phases has no other structure of this formula, so none was compared.", "The gap of a halide in r²SCAN+rVV10 is typically 25 to 35% too narrow, by our tests.", "With spin–orbit coupling a gap in r²SCAN+rVV10 is usually too narrow, so it needn't be nearer the real one than the gap without."], "values": {"formation_energy_eV_per_atom": -1.583, "energy_above_hull_meV_per_atom": 3, "cohesive_energy_eV_per_atom": 4.36, "band_gap_eV": 1.53, "gap_is_direct": true, "least_direct_gap_eV": 1.53, "density_g_per_cm3": 4.28, "volume_Å3_per_atom": 27.26, "magnetic_order": "none", "formation_energy_with_spin_orbit_eV_per_atom": -1.581, "band_gap_with_spin_orbit_eV": 1.43, "least_direct_gap_with_spin_orbit_eV": 1.43, "dimensions_of_bonding": 1, "is_polar": true, "nearest_neighbours_Å": {"Nb–O": 1.8, "Nb–Br": 2.44, "Nb–Cl": 2.55, "Nb–I": 2.65}, "neighbours": {"Nb": "2 O at 1.80 and 2.09 Å (171° apart), 1 Br at 2.44 Å, 2 Cl at 2.55 and 2.56 Å and 1 I at 2.65 Å [NbO₂BrCl₂I octahedron, uneven bonds, angles 79 to 101°]", "O": "2 Nb at 1.80 and 2.09 Å (171° apart)", "I": "1 Nb at 2.65 Å", "Br": "1 Nb at 2.44 Å", "Cl": "2 Nb at 2.55 and 2.56 Å (100° apart)"}, "shortest_distances_of_other_pairs_Å": {"Nb–Nb": 3.88}, "lowest_mixture_of_other_formulas": [{"formula": "NbOIBr2", "space_group": "C2", "share_of_atoms": 0.5, "formation_energy_eV_per_atom": -1.45, "structure_is_from": "OQMD"}, {"formula": "NbOCl3", "space_group": "P-42_1m", "share_of_atoms": 0.333, "formation_energy_eV_per_atom": -1.979, "structure_is_from": "the Materials Project"}, {"formula": "NbI5", "space_group": "Pnma", "share_of_atoms": 0.1, "formation_energy_eV_per_atom": -0.528, "structure_is_by_analogy": true}, {"formula": "NbO2I", "space_group": "Pnma", "share_of_atoms": 0.067, "formation_energy_eV_per_atom": -2.233, "structure_is_from": "the Materials Project"}], "energy_above_that_mixture_meV_per_atom": 3}, "structure": {"cell": {"a": 14.048, "b": 3.879, "c": 11.758, "beta": 121.7}, "sites": [["Nb", "4c", 0.1232, 0, 0.1873], ["O", "4c", 0.115, 0.5366, 0.173], ["I", "4c", 0.1579, 0.5421, 0.7101], ["Br", "4c", 0.1157, 0.0436, 0.3896], ["Cl", "4c", 0.0902, 0.0492, 0.953]], "relaxed_in": "r²SCAN+rVV10", "before_relaxation": {"source": "a calculated one from the Open Quantum Materials Database", "space_group": "C2", "cell": {"a": 14.513, "b": 3.962, "c": 12.021, "beta": 121.66}, "sites": [["Nb", "4c", 0.1175, 0, 0.1875], ["O", "4c", 0.1112, 0.5407, 0.1768], ["I", "4c", 0.17, 0.5482, 0.7147], ["Br", "4c", 0.1072, 0.0492, 0.3847], ["Cl", "4c", 0.0884, 0.0539, 0.9577]]}}, "notes_on_the_results": {"notes": ["DFT reaches this structure both by itself and after a learned potential has taken the relaxation's first steps. No distortion of lower symmetry was looked for, except any that an order of spins or orbitals brings, so the crystal may be unstable against one.", "Through its 2 O, 1 I, 1 Br and 2 Cl, Nb shares an edge with 1 Nb, and corners with 2 Nb (Nb–O–Nb 171°).", "The strongest bonds, judged by their lengths, form chains, and the shortest contact between those is Br–Br at 3.80 Å.", "The formation energy is relative to bcc Nb, O₂ molecules, solid I₂, solid Br₂ and Cl₂ molecules.", "No moments survive from a start with parallel spins.", "The band gap is direct, at a point near k = (0.29, 0, −0.01). The valence bands are as high at Γ, to within 0.01 eV. Here k is in the reciprocal axes of the conventional cell."]}, "run_times": {"relaxation_and_ground_state": ["The learned potential PET-MAD, first guess at the structure, which DFT may not use (10 atoms): 11 s on 4 vCPUs (Intel Xeon).", "r²SCAN+rVV10 single point, 3 runs (10 atoms): from 9 s (20 k-points) to 14 s (36 k-points, spin-polarised) on 4 vCPUs, summing to 36 s.", "r²SCAN+rVV10 relaxation, 2 runs (10 atoms): 9 s (144 k-points, 4 steps) and 13 s (36 k-points, 8 steps) on 16 vCPUs.", "r²SCAN+rVV10 relaxation, 2 runs (10 atoms, 20 k-points): 15 s (5 steps) and 20 s (7 steps) on 4 vCPUs (Intel Xeon).", "r²SCAN+rVV10 single point with band energies (10 atoms, 36 k-points, bands at 99 k-points): 14 s on 16 vCPUs (Intel Xeon).", "r²SCAN+rVV10 single point with band energies, 2 runs (10 atoms, 36 k-points): 14 s (bands at 21 k-points) and 22 s (bands at 39 k-points) on 4 vCPUs (Intel Xeon).", "r²SCAN+rVV10+SOC single point with band energies, 2 runs (10 atoms, 20 k-points): 15 s (bands at 12 k-points) and 24 s (with a search for the band edges over many further k-points) on 16 vCPUs (Intel Xeon).", "Together these used 28 vCPU-minutes."]}}